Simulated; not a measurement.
{"formula": "Tl3TaSeS3", "space_group": "R3m", "property": "relaxed structure and formation energy", "method": {"name": "r²SCAN+rVV10", "program": "our DFT code"}, "notes": ["The values with spin–orbit coupling rest on a further run, with no atom moved. All the others leave it out. In our tests on six compounds, our DFT code and VASP differed by 0.01 eV per atom on average in the coupling's effect on the formation energy.", "The hull is built from a list of measured and predicted phases of these elements, in the same method. Most of those were relaxed by a learned potential and then loosely by DFT, which in a few left the potential's cell as it was.", "In our tests the cohesive energies of 22 transition metals missed by 0.4 eV per atom on average, and a compound carries its elements' errors in proportion.", "Without spin–orbit coupling, which lowers free atoms of Tl, Pb, Bi and Po, the cohesive energy is too high.", "Our list of phases has no other structure of this formula, so none was compared.", "The gap in r²SCAN+rVV10 is typically 20 to 30% too narrow, by our tests.", "With spin–orbit coupling a gap in r²SCAN+rVV10 is usually too narrow, so it needn't be nearer the real one than the gap without."], "structure": {"cell": {"a": 10.676, "c": 6.968}, "sites": [["Tl", "9b", 0.1558, 0.8442, 0], ["Ta", "3a", 0, 0, 0.6367], ["Se", "3a", 0, 0, 0.2886], ["S", "9b", 0.2187, 0.7813, 0.4196]], "relaxed_in": "r²SCAN+rVV10", "before_relaxation": {"source": "a calculated one from the Open Quantum Materials Database", "space_group": "R3m", "cell": {"a": 11.116, "c": 6.862}, "sites": [["Tl", "9b", 0.1658, 0.8342, 0], ["Ta", "3a", 0, 0, 0.6701], ["Se", "3a", 0, 0, 0.3152], ["S", "9b", 0.221, 0.779, 0.4448]]}}, "values": {"formation_energy_eV_per_atom": -0.764, "energy_above_hull_meV_per_atom": 0, "cohesive_energy_eV_per_atom": 4.18, "band_gap_eV": 2.47, "gap_is_direct": true, "least_direct_gap_eV": 2.47, "density_g_per_cm3": 7.02, "volume_Å3_per_atom": 28.66, "magnetic_order": "none", "formation_energy_with_spin_orbit_eV_per_atom": -0.706, "band_gap_with_spin_orbit_eV": 2.0, "least_direct_gap_with_spin_orbit_eV": 2.18, "dimensions_of_bonding": 3, "is_polar": true, "nearest_neighbours_Å": {"Ta–S": 2.27, "Ta–Se": 2.43, "Tl–S": 3.11}, "neighbours": {"Tl": "3 S (2 at 3.11 and 1 at 3.15 Å) and 2 Se at 3.30 and 3.51 Å [2 more S at 3.77 Å]", "Ta": "3 S at 2.27 Å and 1 Se at 2.43 Å [TaS₃Se tetrahedron]", "Se": "1 Ta at 2.43 Å and 6 Tl (3 at 3.30 and 3 at 3.51 Å)", "S": "1 Ta at 2.27 Å and 3 Tl (2 at 3.11 and 1 at 3.15 Å)"}, "shortest_distances_of_other_pairs_Å": {"Tl–Ta": 3.83, "Tl–Tl": 3.87}, "lowest_mixture_of_other_formulas": [{"formula": "Tl3TaS4", "space_group": "I-43m", "share_of_atoms": 0.5, "formation_energy_eV_per_atom": -0.79, "structure_is_from": "the Materials Project"}, {"formula": "Tl3TaSe2S2", "space_group": "Fmm2", "share_of_atoms": 0.5, "formation_energy_eV_per_atom": -0.736, "structure_is_from": "the Materials Project"}], "energy_above_that_mixture_meV_per_atom": -1}, "notes_on_the_results": {"notes": ["DFT reaches this structure both by itself and after a learned potential has taken the relaxation's first steps. No distortion of lower symmetry was looked for, except any that an order of spins or orbitals brings, so the crystal may be unstable against one.", "Through its 2 Se and 3 S, Tl shares edges with 2 Tl and 2 Ta, and corners with 12 Tl (Tl–Se/S–Tl 69 to 150°) and 1 Ta. Through its 1 Se and 3 S, Ta shares edges with 6 Tl, and corners with 3 Tl.", "The formation energy is relative to hcp Tl, bcc Ta, trigonal Se and orthorhombic S₈.", "The relaxed crystal is itself among the listed phases, one from OQMD.", "No moments survive from a start with parallel spins.", "The band gap is direct, at the zone-boundary point k = (0.5, 0.5, 0). Here k is in the reciprocal axes of the conventional cell."], "on_the_method": {"known_error": "On compounds with a large volume per atom in our tests, it missed measured formation enthalpies by 0.06 eV per atom and volumes by 1.7% on average. Its competing phases and elements may have used any of our builds. Put on one zero, their energies agreed within 0.13 meV per atom in nine of ten, but about one magnetic run in fifty ended in another state."}}, "run_times": {"relaxation_and_ground_state": ["The learned potential PET-MAD, first guess at the structure, which DFT may not use (8 atoms): 27 s on 4 vCPUs (AMD EPYC).", "Our DFT code, r²SCAN+rVV10 single point, 3 runs (8 atoms): from 12 s (3×3×3 k-mesh) to 22 s (54 k-points, spin-polarised) on 4 vCPUs (Intel Xeon), summing to 50 s.", "Our DFT code, r²SCAN+rVV10 relaxation, 3 runs (8 atoms): from 11 s (3×3×3 k-mesh, 5 steps) to 41 s (54 k-points, 8 steps) on 4 vCPUs (Intel Xeon), summing to 72 s.", "Our DFT code, r²SCAN+rVV10 relaxation (8 atoms, 6×6×6 k-mesh, 2 steps): 6 s on 16 vCPUs (AMD EPYC).", "Our DFT code, r²SCAN+rVV10 single point with band energies, 2 runs (8 atoms, 54 k-points): 15 s (bands at 38 k-points) and 17 s (bands at 13 k-points) on 4 vCPUs (Intel Xeon).", "Our DFT code, r²SCAN+rVV10+SOC single point with band energies (8 atoms, 3×3×3 k-mesh, bands at 8 k-points): 38 s on 4 vCPUs (Intel Xeon).", "Our DFT code, r²SCAN+rVV10+SOC single point with band energies (8 atoms, 3×3×3 k-mesh, with a search for the band edges over many further k-points): 5 s on 16 vCPUs (AMD EPYC).", "Together these used 18 vCPU-minutes."]}}